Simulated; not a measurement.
{"formula": "K3MnO4", "space_group": "P2_13", "property": "electric field gradients and quadrupole couplings", "method": {"name": "r²SCAN+U (U = 1.7 eV on Mn)", "program": "dft", "known_error": "In our tests on 74 crystals, none a known magnet or with a U, 83 quadrupole couplings lay typically 10% from the measured ones, but small ones can be far off, and in four salts with nearly degenerate d orbitals Fe's Mössbauer splittings were mostly 1.6 to 3 times too large."}, "notes": ["The gradients are for atoms at rest. Vzz is the tensor's principal value of largest size. A coupling is the size of eQVzz/h, for the isotope's tabulated quadrupole moment Q (Stone, IAEA, INDC(NDS)-0833, 2021). A site's number counts its element's sites in the structure's order.", "The gradients are those of the magnetic state, whose order, uneven filling of the orbitals or slight distortion can give a site a gradient or an asymmetry that the structure's symmetry forbids. Where it makes a site's atoms differ, the largest is given. An NQR line leaves out the hyperfine field of that order, which would split it.", "The remaining notes are on the crystal's structure and ground state.", "In our tests on oxides, the gap in r²SCAN with a U missed measured ones by 0.5 eV on average, and was about as often too wide as too narrow.", "r²SCAN+U can choose the wrong magnetic order, or give one to a crystal that really has none."], "caution": "The crystal's structure or ground state is in some doubt; see the notes after the results.", "values": {"sites": {"K1": {"Vzz_1e21_V_per_m2": 2.22, "asymmetry": 0.0, "isotope": "39K", "quadrupole_coupling_size_MHz": 3.23, "highest_NQR_line_MHz": 1.62}, "K2": {"Vzz_1e21_V_per_m2": -1.71, "asymmetry": 0.0, "isotope": "39K", "quadrupole_coupling_size_MHz": 2.49, "highest_NQR_line_MHz": 1.25}, "K3": {"Vzz_1e21_V_per_m2": 0.28, "asymmetry": 0.0, "isotope": "39K", "quadrupole_coupling_size_MHz": 0.411, "highest_NQR_line_MHz": 0.205}, "Mn": {"Vzz_1e21_V_per_m2": 0.164, "asymmetry": 0.0, "Vzz_axis": "along ⟨111⟩ (towards a neighbouring O)", "isotope": "55Mn", "quadrupole_coupling_size_MHz": 1.31, "highest_NQR_line_MHz": 0.392}, "O1": {"Vzz_1e21_V_per_m2": 6.2, "asymmetry": 0.0, "isotope": "17O", "quadrupole_coupling_size_MHz": 3.84, "highest_NQR_line_MHz": 1.15}, "O2": {"Vzz_1e21_V_per_m2": 7.6, "asymmetry": 0.14, "isotope": "17O", "quadrupole_coupling_size_MHz": 4.7, "highest_NQR_line_MHz": 1.41}}}, "structure": {"cell": {"a": 8.208}, "sites": [["K", "4a", 0.0133, 0.0133, 0.0133], ["K", "4a", 0.5357, 0.5357, 0.5357], ["K", "4a", 0.7851, 0.7851, 0.7851], ["Mn", "4a", 0.2359, 0.2359, 0.2359], ["O", "4a", 0.3536, 0.3536, 0.3536], ["O", "12b", 0.0362, 0.2515, 0.289]], "relaxed_in": "r²SCAN+U (U = 1.7 eV on Mn)", "starting_structure": "a calculated one from the Materials Cloud three-dimensional crystals database, as copied in the data set Massive Atomic Diversity"}, "ground_state": {"method": "r²SCAN+U", "program": "dft", "energy_above_hull_meV_per_atom": 19, "magnetic_order": "ferromagnetic", "kind_of_order_is_decided_in_this_method": false}, "notes_on_the_results": {"notes": ["Among the atoms of Mn, Vzz lies along 4 different directions.", "By Löwdin's projections, Mn's d orbitals hold 5.12 electrons, and dxy + dx²−y² − (dxz + dyz)/2 − dz² is +0.05, with z along the axis of Vzz. These counts move charge from anions to cations, so they compare only between sites with like neighbours, and to about 0.03 electron. A positive imbalance makes Vzz more positive, but uneven p orbitals, which aren't counted, often outweigh it.", "The remaining notes are on the crystal's structure and ground state.", "The crystal lies 19 meV per atom above another structure of this formula, one built by analogy with a form of K₃CrO₄, in space group Pnma.", "The magnetic order is undecided, since the lowest states are too close to rank with confidence.", "The gap depends on the order: in r²SCAN+U and on the same k-points, another state, with opposed spins and no net moment, has a gap that is 0.12 eV wider.", "The electrons with a U may settle in several states, and this is the lowest that a search found in this cell."]}, "run_times": {"this_property": ["r²SCAN+U single point with electric field gradients (32 atoms, 5×5×5 k-mesh, spin-polarised): 49 s on 16 vCPUs (AMD EPYC).", "r²SCAN+U single point (32 atoms, 5×5×5 k-mesh, spin-polarised): 65 s on 16 vCPUs (Intel Xeon).", "Together these used 30 vCPU-minutes."]}}